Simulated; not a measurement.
{"formula": "NaHgPbAs", "space_group": "F-43m", "property": "band gap", "method": {"name": "HSE06, without phonons or spin–orbit coupling, but for the values that name the coupling", "program": "dft", "known_error": "In our tests HSE06 closed several narrow gaps, of up to 0.3 eV, and an optical one of 0.75 eV. A zero can also be false where the real crystal has a lower symmetry."}, "caution": "The crystal's structure or ground state is in some doubt; see the notes after the results.", "structure": {"cell": {"a": 7.357}, "sites": [["Na", "4a", 0, 0, 0], ["Hg", "4c", 0.25, 0.25, 0.25], ["Pb", "4b", 0.5, 0.5, 0.5], ["As", "4d", 0.75, 0.75, 0.75]], "relaxed_in": "r²SCAN+rVV10", "starting_structure": "a calculated one from the Alexandria database"}, "values": {"band_gap_eV": 0.0, "band_gap_with_spin_orbit_eV": 0.0}, "ground_state": {"method": "r²SCAN+rVV10", "program": "dft", "energy_above_hull_meV_per_atom": 93, "band_gap_eV": 0.0, "band_gap_with_spin_orbit_eV": 0.0, "magnetic_order": "none"}, "notes_on_the_results": {"notes": ["The valence and conduction bands overlap, by at least 0.09 eV.", "When HSE06 is made self-consistent with spin–orbit coupling, any gap is still under 0.05 eV.", "The remaining notes are on the crystal's structure and ground state.", "The ground state's bands, in r²SCAN+rVV10, touch or overlap only slightly, and that functional can close a real gap.", "Spin–orbit coupling takes the ground state's density of states at the Fermi level from 0.02 to 0.06 per eV per atom."]}, "run_times": {"this_property": ["HSE06 single point with band energies (4 atoms, 5×5×5 k-mesh, bands at 3 k-points): 10 s on 16 vCPUs (AMD EPYC).", "HSE06+SOC single point with band energies (4 atoms, 5×5×5 k-mesh, bands at 2 k-points): 1.9 min on 16 vCPUs (Intel Xeon).", "Together these used 33 vCPU-minutes."]}}